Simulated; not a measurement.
{"formula": "Pd8BBi2", "space_group": "C2/m", "property": "orbital make-up of the electronic states", "method": {"name": "r²SCAN, with Löwdin's projections of the states", "program": "our DFT code", "known_error": "In our tests on 61 crystals, our DFT code and VASP agreed within 0.05 eV on a centre and 1 point on a share nine times in ten, but another choice of orbitals often changes a share by 10 to 60% of itself, and typically moves a centre by 0.1 eV, or by 0.3 for an early metal's d and 0.7 for a metal's p."}, "notes": ["Our DFT code projects the states on free atoms' orbitals, made orthogonal by Löwdin's method, and our own script averages over energy, so counts and shares are approximate.", "A shell's centre is the mean energy of the middle 80% of its filled states, over all its element's atoms, and its marks are the means around their 10% and 90% points. Its count includes its share of the bonds, so a formally empty shell has one too.", "Energies are from the Fermi level, and states are counted down to −12 eV, or −17 for B 2p, Bi 6s and Bi 6p. A shell may have gaps between its marks, so its centre is a mean and needn't be a level. Weight in a distant band can pull a mark far out, and the centre too.", "Densities of states are of both spins, and are converged to about 5%, except beside narrow peaks and in dips. Those at the Fermi level are averaged over about 0.1 eV, so beside a steep edge they take in its tail.", "The rest of the states lies in shells that aren't named, such as most elements' outer s, or in no orbital, as between the atoms. Most metals' empty p shells aren't projected on, so their neighbours' counts and shares take in part of that weight.", "These states are calculated without spin–orbit coupling, which would split Bi 6p."], "values": {"filled_shells": {"Pd 4d": {"electrons_per_atom": 9.3, "centre_eV": -2.78, "lower_mark_eV": -4.8, "upper_mark_eV": -1.1}, "B 2p": {"electrons_per_atom": 2.3, "centre_eV": -4.92, "lower_mark_eV": -6.0, "upper_mark_eV": -1.6}, "Bi 6s": {"electrons_per_atom": 1.7, "centre_eV": -11.21, "lower_mark_eV": -12.2, "upper_mark_eV": -3.6}, "Bi 6p": {"electrons_per_atom": 3.1, "centre_eV": -3.89, "lower_mark_eV": -5.7, "upper_mark_eV": -0.7}}, "states_at_the_fermi_level_per_eV_per_atom": 0.38, "mean_states_per_eV_per_atom_in_ranges_from_the_fermi_level": {"−1.5 to 0 eV": 0.95, "−0.3 to 0 eV": 0.42, "0 to 0.3 eV": 0.36, "0 to 1.5 eV": 0.34}, "shares_at_the_fermi_level_percent": {"Pd 4d": 52, "Bi 6p": 24, "Bi 6s": 4, "B 2p": 3, "the rest": 17}, "states_at_the_fermi_level_per_eV_per_atom_of_its_element": {"Pd 4d": 0.27, "B 2p": 0.14, "Bi 6s": 0.079, "Bi 6p": 0.5}}, "structure": {"cell": {"a": 6.086, "b": 14.43, "c": 4.848, "beta": 120.44}, "sites": [["Pd", "4g", 0, 0.2211, 0], ["Pd", "4i", 0.2266, 0, 0.2875], ["Pd", "8j", 0.2365, 0.1027, 0.7958], ["B", "2c", 0, 0, 0.5], ["Bi", "4h", 0, 0.3309, 0.5]], "relaxed_in": "r²SCAN", "starting_structure": "a calculated one from the Alexandria database"}, "ground_state": {"method": "r²SCAN", "program": "our DFT code", "energy_above_hull_meV_per_atom": 40, "magnetic_order": "none"}, "notes_on_the_results": {"notes": ["Within 1.5 eV of the Fermi level the density of states, per eV and atom and averaged over about 0.1 eV, is highest (1.68) at −1.20 eV. Within 1.5 eV of the Fermi level it is lowest (0.30) at +0.55 eV."]}, "run_times": {"this_property": ["Our DFT code, r²SCAN single point with density of states (11 atoms, 8×8×8 k-mesh, 15×15×15 k-mesh for the density of states): 78 s on 16 vCPUs (AMD EPYC)."]}}